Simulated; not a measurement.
{"formula": "BaInGa2Ge", "space_group": "Imm2", "property": "orbital make-up of the electronic states", "method": {"name": "r²SCAN, with Löwdin's projections of the states", "program": "our DFT code", "known_error": "In our tests on 61 crystals, our DFT code and VASP agreed within 0.05 eV on a centre and 1 point on a share nine times in ten, but another choice of orbitals often changes a share by 10 to 60% of itself, and typically moves a centre by 0.1 eV, or by 0.3 for an early metal's d and 0.7 for a metal's p."}, "notes": ["Our DFT code projects the states on free atoms' orbitals, made orthogonal by Löwdin's method, and our own script averages over energy, so counts and shares are approximate.", "A shell's centre is the mean energy of the middle 80% of its filled states, over all its element's atoms, and its marks are the means around their 10% and 90% points. Its count includes its share of the bonds, so a formally empty shell has one too.", "Energies are from the Fermi level, and states are counted down to −17 eV. A shell may have gaps between its marks, so its centre is a mean and needn't be a level. Weight in a distant band can pull a mark far out, and the centre too.", "Densities of states are of both spins, and are converged to about 5%, except beside narrow peaks and in dips. Those at the Fermi level are averaged over about 0.1 eV, so beside a steep edge they take in its tail.", "The rest of the states lies in shells that aren't named, such as most elements' outer s, or in no orbital, as between the atoms. Most metals' empty p shells aren't projected on, so their neighbours' counts and shares take in part of that weight.", "The empty d shell of Ba is projected on for the shares, and not for the counts.", "The d shell of Ba is wide enough to take in part of the neighbours' states, so its weight at the Fermi level can be too high.", "These states are calculated without spin–orbit coupling, which would split Ba 5p and In 5p."], "structure": {"cell": {"a": 4.752, "b": 4.917, "c": 10.558}, "sites": [["Ba", "2a", 0, 0, 0], ["In", "2b", 0, 0.5, 0.2482], ["Ga", "2a", 0, 0, 0.3683], ["Ga", "2b", 0, 0.5, 0.7426], ["Ge", "2a", 0, 0, 0.6111]], "relaxed_in": "r²SCAN", "starting_structure": "a calculated one from the Alexandria database"}, "values": {"filled_shells": {"Ba 5p": {"electrons_per_atom": 5.9, "centre_eV": -14.32, "lower_mark_eV": -14.5, "upper_mark_eV": -13.5}, "In 5s": {"electrons_per_atom": 1.2, "centre_eV": -5.85, "lower_mark_eV": -9.8, "upper_mark_eV": -1.6}, "In 5p": {"electrons_per_atom": 2.0, "centre_eV": -4.02, "lower_mark_eV": -10.2, "upper_mark_eV": -1.0}, "Ga 4s": {"electrons_per_atom": 1.2, "centre_eV": -6.4, "lower_mark_eV": -9.7, "upper_mark_eV": -2.2}, "Ga 4p": {"electrons_per_atom": 2.2, "centre_eV": -3.5, "lower_mark_eV": -9.2, "upper_mark_eV": -0.9}, "Ge 4s": {"electrons_per_atom": 1.4, "centre_eV": -8.85, "lower_mark_eV": -10.6, "upper_mark_eV": -4.2}, "Ge 4p": {"electrons_per_atom": 3.0, "centre_eV": -3.27, "lower_mark_eV": -7.1, "upper_mark_eV": -1.1}}, "states_at_the_fermi_level_per_eV_per_atom": 0.23, "mean_states_per_eV_per_atom_in_ranges_from_the_fermi_level": {"−1.5 to 0 eV": 0.28, "−0.3 to 0 eV": 0.21, "0 to 0.3 eV": 0.33, "0 to 1.5 eV": 0.48}, "shares_at_the_fermi_level_percent": {"Ga 4p": 30, "Ba 5d": 18, "In 5p": 14, "Ge 4p": 11, "Ga 4s": 11, "In 5s": 7, "Ge 4s": 3, "the rest": 5}, "states_at_the_fermi_level_per_eV_per_atom_of_its_element": {"Ba 5d": 0.21, "In 5s": 0.076, "In 5p": 0.16, "Ga 4s": 0.064, "Ga 4p": 0.17, "Ge 4s": 0.036, "Ge 4p": 0.13}}, "ground_state": {"method": "r²SCAN", "program": "our DFT code", "energy_above_hull_meV_per_atom": 71, "magnetic_order": "none"}, "notes_on_the_results": {"notes": ["Within 1.5 eV of the Fermi level the density of states, per eV and atom and averaged over about 0.1 eV, is highest (0.62) at +0.45 eV. Within 1.5 eV of the Fermi level it is lowest (0.20) at −0.15 eV."]}, "run_times": {"this_property": ["Our DFT code, r²SCAN single point with density of states, 2 runs (5 atoms, 8×8×8 k-mesh, 15×15×15 k-mesh for the density of states): 26 to 32 s each on 16 vCPUs (AMD EPYC).", "Of these, the runs added for the analysis of the shells (methods run: r²SCAN) used 6.9 vCPU-minutes.", "Of these, the runs added for the analysis of the Fermi level (methods run: r²SCAN) used 8.5 vCPU-minutes.", "A calculation may also rest on runs that weren't added for it."]}}